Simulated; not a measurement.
{"site": "a vacancy of O", "place": "5.9 Å into the amorphous SiO₂ from interface 1, the metal face, (0001), of Al₀.₂₅Ga₀.₇₅N under SiO₂", "stack": "SiO₂ on the polar faces of Al₀.₂₅Ga₀.₇₅N", "model": "The clean cell has 266 atoms and is 11.5 × 11.5 Å in the plane. It repeats 12 Å of Al₀.₂₅Ga₀.₇₅N and 13 Å of amorphous SiO₂, with no vacuum. In the plane the Al₀.₂₅Ga₀.₇₅N has r²SCAN's lattice constant of GaN (a = 3.184 Å). About a quarter of each plane's cations are Al, at random, but its band edges are an ordered alloy's. The film is one small, fully bonded network of about 2.3 g/cm³, which stands in for the glass. Interface 1 has nine Ga–O and three Al–O bonds to the film. Interface 2 has seven N–Si and four N–Ga bonds to the film, with four Ga atoms in the film beside it. Both faces' bonding was chosen by counting electrons, to fill every bond and to offset the crystal's polarisation. The cell has one threefold Al atom and three threefold O atoms. The cell began with the bonds of a model of SiO₂ on the polar faces of GaN. That is one of 48 networks that were annealed by switching bonds under a model of springs, with six H atoms on chosen sorts of site. The learned potential PET-MAD relaxed the lowest, and r²SCAN chose among eight for a low energy, a clean gap, a small field in the channel and a usual density. The cell was aged until 47 anneals and pushes with PET-MAD proposed nothing that r²SCAN put 0.01 eV lower. r²SCAN then relaxed its atoms and its period. A real interface has many local structures, and this is only one.", "method": "Plane-wave PAW DFT in our DFT code, with waves that fade out about a cutoff of 510 eV and end at 561, the one k-point (¼, ¼, ¼) and 0.01 eV of Gaussian smearing. A model of springs sketched routes for this step, with its possible partners and the sides from which they meet. PET-MAD and another learned potential followed those, and proposed 5 routes. The meta-GGA r²SCAN took a single point at each one's top, and relaxed the ends of each, with all atoms free in a fixed lattice. It ran a climbing-image nudged elastic band of five inner images on 1 of them. The screened hybrid HSE06 then relaxed that route's ends and band again. The values in the double range-separated hybrid HISS are single points on HSE06's structures. The values in r²SCAN+rVV10 and the GGA RPBE are single points on r²SCAN's structures. The periodic images of each stage's fitted dipole are removed by this study's own model of layered dielectrics. Every functional's start, top and end were solved with a search for lower electronic states. This is one step at one site of one model, and another mechanism can be lower. The energies have no vibrations, tunnelling or temperature.", "known_errors": "Against 10 measured activation energies of H₂'s reaction with dangling bonds and of the H's loss, with zero-point terms, HSE06 was 0.35 eV off on average (16% of their size). That missed our marks, but beat predicting no change between like cases. The others' mean misses were: HISS 0.36 eV (17%), r²SCAN 0.39 eV (18%). At the Si and Ge of a channel, its barriers counted from H₂ in the gas were on average 0.33 eV too low (21%), and its energies to free an H atom 0.48 eV too high (18%). Some of the measured barriers count from H₂ dissolved in the oxide, which could move that first error by 0.1 eV (6%) either way. Those are all in Si, SiGe, SiC or SiO₂, and no other material's, passivant's or step's energy was checked. In 162 cases drawn at random, a wider search from another seed found a top over 0.1 eV lower in r²SCAN for 11, by up to 1.05 eV (65% of its barrier). In 124 cases, VASP's r²SCAN barrier on the same structures differed by 0.01 eV on average (0.9%). A site alone was relaxed once from the clean stack's structure, with no search for lower forms. ", "notes": ["The path was begun for the named step, so a more direct one between these ends can be much lower.", "In HSE06 and r²SCAN the step between the relaxed ends differs from its name, as Si199–Si203 is parted at both ends.", "In HSE06 and r²SCAN an atom over 5 Å away moves by over 0.4 Å between the ends, so the energies may include a change in the stack itself.", "In r²SCAN another route's start, with the reactants placed otherwise, lies 0.07 eV under this one's, so the barrier from there is that much higher."], "conventions": "The reaction energy is the end's less the start's. Each is this route's own local minimum, with the reactants or the products side by side, and their lowest form can lie well under it. Atoms keep their numbers in the clean stack, but for added ones and the site's own H, which follow those, and z runs across the layers. Each near atom is given in one periodic image, so a bond may cross the cell's edge. An IAO charge is an atom's charge in our DFT code's intrinsic atomic orbitals.", "bonds_in_HSE06": {"broken": ["H267–H268"], "formed": ["Si199–H267", "Si203–H268"]}, "barrier_eV": {"HSE06": 1.53, "HISS": 1.59, "r²SCAN": 1.54, "r²SCAN+rVV10": 1.55, "RPBE": 1.63}, "reverse_barrier_eV": {"HSE06": 4.56, "HISS": 4.88, "r²SCAN": 4.43, "r²SCAN+rVV10": 4.38, "RPBE": 4.37}, "reaction_energy_eV": {"HSE06": -3.03, "HISS": -3.28, "r²SCAN": -2.89, "r²SCAN+rVV10": -2.82, "RPBE": -2.74}, "eV over the neutral site alone and H₂ in the gas": {"start": {"HSE06": 0.27, "HISS": 0.21, "r²SCAN": 0.19, "r²SCAN+rVV10": 0.1, "RPBE": 0.58}, "top": {"HSE06": 1.8, "HISS": 1.8, "r²SCAN": 1.74, "r²SCAN+rVV10": 1.65, "RPBE": 2.2}, "end": {"HSE06": -2.75, "HISS": -3.08, "r²SCAN": -2.69, "r²SCAN+rVV10": -2.73, "RPBE": -2.16}}, "agreement_of_the_functionals": {"spread_of_the_barrier": "0.10 eV, or 7% of HSE06's barrier", "all_give_the_reaction_energy_one_sign": true}, "paths": {"HSE06": {"distance_along_it_angstrom": [0.0, 1.33, 2.66, 3.72, 4.79, 5.8, 6.77], "uncorrected_energy_eV": [0.0, 0.37, 1.53, -1.3, -2.52, -2.92, -3.03], "lengths_angstrom": {"Si199–Si203": [2.69, 2.96, 3.36, 3.62, 3.97, 4.2, 4.36], "Si199–H267": [2.96, 2.54, 2.15, 1.48, 1.46, 1.46, 1.46], "Si203–H268": [3.02, 2.55, 1.78, 1.48, 1.46, 1.46, 1.46], "H267–H268": [0.74, 0.75, 0.9, 1.67, 1.93, 2.0, 2.13]}}, "r²SCAN": {"distance_along_it_angstrom": [0.0, 0.95, 1.85, 2.69, 4.06, 5.51, 6.7], "uncorrected_energy_eV": [0.0, 0.16, 0.75, 1.54, -1.73, -2.69, -2.89], "lengths_angstrom": {"Si199–Si203": [2.69, 2.85, 3.12, 3.33, 3.71, 4.12, 4.35], "Si199–H267": [2.94, 2.63, 2.46, 2.13, 1.46, 1.46, 1.46], "Si203–H268": [3.0, 2.73, 2.3, 1.78, 1.47, 1.46, 1.46], "H267–H268": [0.74, 0.74, 0.76, 0.93, 1.88, 1.96, 2.15]}}}, "hydrogen's_vibrations_in_r²SCAN": {"moving_atoms_with_all_others_held": ["H267", "H268"], "harmonic_modes_per_cm": {"start": [235, 358, 361, 395, 488, 4448], "top": ["1019i", 590, 1023, 1058, 1599, 2038], "end": [825, 832, 851, 877, 2288, 2314], "H₂ in the gas": [4437]}, "zero_point_energy_to_add_eV": {"barrier": {"H": 0.001, "D": 0.001}, "top_over_H₂_in_the_gas": {"H": 0.12, "D": 0.08}, "reverse_barrier": {"H": -0.104, "D": -0.074}, "reaction_energy": {"H": 0.106, "D": 0.075}}}, "rates": {"about": "Estimates as (kT/h) exp(−barrier/kT), with any zero-point term above, and with no entropy or tunnelling. They are for atoms that already lie as at that end, so the supply of a reactant isn't in them. A barrier under 0.15 eV has none, nor has a path with no top between its ends, or an end that is held or that lies over a dip. The isotope ratio is from the harmonic partition functions of the modes above. An error of 0.1 eV is a factor of 18 at 125 °C, and of 6 at 400 °C.", "forward at 125 °C": {"log10_per_second": {"HSE06": -6.5, "HISS": -7.2, "r²SCAN": -6.6, "r²SCAN+rVV10": -6.7, "RPBE": -7.7}, "spread_in_decades": 1.2, "rate_over_that_with_D_for_every_moving_H": 2.0}, "forward at 400 °C": {"log10_per_second": {"HSE06": 1.7, "HISS": 1.2, "r²SCAN": 1.6, "r²SCAN+rVV10": 1.5, "RPBE": 0.9}, "spread_in_decades": 0.8, "rate_over_that_with_D_for_every_moving_H": 2.0}, "reverse at 125 °C": {"log10_per_second": {"HSE06": -43.5, "HISS": -47.5, "r²SCAN": -41.8, "r²SCAN+rVV10": -41.2, "RPBE": -41.1}, "spread_in_decades": 6.4, "rate_over_that_with_D_for_every_moving_H": 2.6}, "reverse at 400 °C": {"log10_per_second": {"HSE06": -20.2, "HISS": -22.6, "r²SCAN": -19.2, "r²SCAN+rVV10": -18.9, "RPBE": -18.8}, "spread_in_decades": 3.8, "rate_over_that_with_D_for_every_moving_H": 1.9}}, "electrons_in_HSE06": {"gap of Al₀.₂₅Ga₀.₇₅N, eV": 3.72, "start": {"iao_charges": {"H267": -0.02, "H268": 0.02, "Si203": 1.39, "Si199": 1.39}, "localised orbitals over the valence edge of Al₀.₂₅Ga₀.₇₅N": [{"eV": 0.01, "spin": "both", "filling": 1.0, "largest_shares": {"Si199": 0.26, "Si203": 0.25, "O210": 0.1, "O224": 0.08}}]}, "top": {"iao_charges": {"H267": 0.03, "H268": -0.03, "Si203": 1.65, "Si199": 1.13}, "localised orbitals over the valence edge of Al₀.₂₅Ga₀.₇₅N": [{"eV": 2.11, "spin": "both", "filling": 1.0, "largest_shares": {"Si199": 0.34, "H267": 0.18, "H268": 0.14, "O210": 0.06}}, {"eV": 5.45, "spin": "both", "filling": 0.0, "largest_shares": {"Si203": 0.21, "H267": 0.12, "H268": 0.11, "Si199": 0.1}}]}, "end": {"iao_charges": {"H267": -0.17, "H268": -0.19, "Si203": 1.58, "Si199": 1.57}}}, "ends_in_HSE06": {"start": [{"atom": "H267", "bonds_angstrom": {"H268": 0.741}}, {"atom": "H268", "bonds_angstrom": {"H267": 0.741}}, {"atom": "Si203", "bonds_angstrom": {"O235": 1.648, "O224": 1.652, "O223": 1.66}, "bond_angles_degrees": [100.7, 106.7, 109.0]}, {"atom": "Si199", "bonds_angstrom": {"O210": 1.625, "O258": 1.637, "O237": 1.658}, "bond_angles_degrees": [101.4, 106.0, 108.6]}], "end": [{"atom": "H267", "bonds_angstrom": {"Si199": 1.462}}, {"atom": "H268", "bonds_angstrom": {"Si203": 1.461}}, {"atom": "Si203", "bonds_angstrom": {"H268": 1.461, "O224": 1.634, "O223": 1.634, "O235": 1.638}, "bond_angles_degrees": [107.9, 108.3, 108.7, 109.8, 110.2, 111.8]}, {"atom": "Si199", "bonds_angstrom": {"H267": 1.462, "O210": 1.62, "O258": 1.623, "O237": 1.624}, "bond_angles_degrees": [105.5, 108.4, 109.1, 110.0, 110.1, 113.7]}]}, "near_atoms_in_HSE06_angstrom": {"start": {"H268": [1.26, -0.1, 0.3], "H267": [1.0, -0.79, 0.2], "Si203": [-1.7, 0.44, -0.02], "O223": [-0.84, 0.59, -1.42], "O224": [-1.23, 1.69, 0.97], "O219": [0.7, -1.07, -2.69], "Si178": [0.29, 0.48, -2.59], "O210": [-0.15, -0.79, 2.62], "O264": [2.22, 1.93, 0.06], "Si199": [-1.37, -1.5, 1.82], "O236": [1.73, 1.1, 2.49], "O263": [1.6, 1.36, -2.32], "O235": [-3.23, 0.74, -0.56], "O250": [2.42, -2.31, -1.03], "Si183": [0.55, 0.45, 3.39], "Si190": [2.24, 2.38, 1.61], "Si197": [1.49, -2.45, -2.39], "Si193": [-1.46, 2.36, 2.44], "O215": [1.71, -3.12, 1.39], "O258": [-0.87, -3.02, 1.48], "Si184": [2.93, -3.05, 0.35], "Si200": [0.38, -4.06, 1.39], "O237": [-2.61, -1.79, 2.88], "O221": [-4.37, 0.12, 1.59], "O222": [-3.0, 2.12, 2.83], "Si207": [-4.72, 0.59, 0.08], "O227": [0.25, -4.91, 0.05], "Si187": [-4.24, 1.1, 2.89], "O239": [-4.68, -2.57, 0.43], "Si188": [-3.98, -1.6, 3.72], "O240": [-4.13, -0.02, 4.04], "O164": [-1.16, -1.42, 5.92]}, "top, those over 0.1 Å from the start": {"H268": [0.0, 0.0, 0.0], "H267": [-0.66, -0.51, 0.34], "Si203": [-1.56, 0.81, -0.27], "O223": [-0.88, 1.11, -1.72], "O224": [-1.21, 1.86, 0.89], "O219": [0.49, -0.97, -2.46], "Si178": [0.34, 0.62, -2.69], "O210": [-0.13, -0.94, 2.65], "O264": [2.2, 1.84, 0.01], "Si199": [-1.43, -1.72, 1.94], "O236": [1.78, 0.92, 2.44], "O263": [1.74, 1.35, -2.43], "O235": [-3.14, 0.78, -0.64], "O250": [2.35, -2.17, -0.98], "Si183": [0.58, 0.31, 3.36], "Si190": [2.28, 2.21, 1.58], "Si197": [1.4, -2.32, -2.32], "O258": [-0.88, -3.27, 1.79], "Si200": [0.43, -4.13, 1.45], "O237": [-2.6, -1.98, 3.1], "O221": [-4.26, 0.11, 1.55], "Si207": [-4.62, 0.59, 0.05]}, "end, those over 0.1 Å from the start": {"H268": [-1.36, -0.36, -0.12], "H267": [-1.71, -2.17, 0.95], "Si203": [-1.66, 1.01, -0.51], "O223": [-0.77, 1.36, -1.84], "O224": [-1.26, 2.01, 0.72], "O219": [0.49, -0.89, -2.38], "Si178": [0.42, 0.69, -2.7], "O210": [-0.25, -1.03, 2.63], "O264": [2.41, 1.73, 0.01], "Si199": [-1.24, -2.27, 2.33], "O236": [1.87, 0.63, 2.38], "O263": [1.86, 1.34, -2.44], "O235": [-3.24, 1.14, -0.91], "O250": [2.39, -2.13, -0.98], "Si183": [0.58, 0.2, 3.29], "Si190": [2.41, 1.97, 1.61], "Si197": [1.39, -2.25, -2.3], "Si193": [-1.31, 2.4, 2.3], "O258": [-0.46, -3.67, 2.56], "Si184": [2.95, -2.92, 0.35], "Si200": [0.68, -4.24, 1.56], "O237": [-2.53, -2.33, 3.33], "O221": [-3.96, 0.21, 1.39], "O222": [-2.78, 2.12, 2.86], "Si207": [-4.56, 0.7, -0.05], "O227": [0.02, -4.6, 0.15], "Si187": [-3.96, 1.03, 2.8], "Si188": [-3.94, -1.76, 3.82], "O240": [-3.88, -0.14, 3.89]}}, "run_times": ["r²SCAN relaxation in our DFT code (266 atoms): 43 s on 16 vCPUs (AMD EPYC).", "r²SCAN single point with a search for lower states in our DFT code, 5 runs (265 to 267 atoms): 146 to 621 s each on 16 vCPUs (AMD EPYC, AMD EPYC 9755, Intel Xeon).", "sketches of the reaction's routes from a model of springs: 5 s on 2 vCPUs (AMD EPYC).", "searches for saddles and their ends with a learned potential, and not DFT (267 atoms): 60 s on one shared H100.", "r²SCAN single point in our DFT code, 5 runs (267 atoms): 63 to 189 s each on 16 vCPUs (AMD EPYC, Intel Xeon).", "r²SCAN relaxation of a reaction's end in our DFT code, 11 runs (265 to 267 atoms): 106 to 543 s each on 16 vCPUs (AMD EPYC, AMD EPYC 9755, Intel Xeon).", "search of the reaction's routes with the learned potential PET-MAD (267 atoms): 1,217 s on 16 vCPUs (AMD EPYC).", "r²SCAN elastic band in our DFT code (267 atoms): 1,897 s on 16 vCPUs (Intel Xeon).", "HSE06 relaxation in our DFT code (266 atoms): 25 s on one H100.", "HSE06 single point with a search for lower states in our DFT code (266 atoms): 35 s on one H200.", "HSE06 relaxation of a reaction's end in our DFT code, 3 runs (265 to 267 atoms): 431 to 1,258 s each on 16 vCPUs (AMD EPYC, Intel Xeon).", "HSE06 elastic band in our DFT code (267 atoms): 2,617 s on 32 vCPUs (AMD EPYC).", "HSE06 single point with a search for lower states in our DFT code, 4 runs (265 to 267 atoms): 610 to 1,564 s each on 32 vCPUs (AMD EPYC, Intel Xeon).", "HISS single point with a search for lower states in our DFT code, 4 runs (265 to 267 atoms): 646 to 1,358 s each on 32 vCPUs (AMD EPYC, Intel Xeon).", "HISS single point with a search for lower states in our DFT code (266 atoms): 73 s on one H100.", "RPBE single point with a search for lower states in our DFT code, 5 runs (265 to 267 atoms): 110 to 399 s each on 16 vCPUs (AMD EPYC, Intel Xeon).", "r²SCAN+rVV10 single point with a search for lower states in our DFT code, 5 runs (265 to 267 atoms): 153 to 593 s each on 16 vCPUs (AMD EPYC, AMD EPYC 9755, Intel Xeon).", "r²SCAN displacements of hydrogen in our DFT code, 3 runs (267 atoms): 334 to 1,003 s each on 16 vCPUs (AMD EPYC, Intel Xeon, Intel Xeon Platinum 8375C)."]}